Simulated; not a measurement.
{"formula": "Sc5Bi3S", "space_group": "P6_3/mcm", "property": "relaxed structure and formation energy", "method": {"name": "r²SCAN", "program": "dft", "known_error": "On compounds other than oxides and halides in our tests, it missed measured formation enthalpies by 0.06 eV per atom and volumes by 1.6% on average. Its competing phases and elements may have used one too. Put on one zero, their energies agreed within 0.13 meV per atom in nine of ten, but about one magnetic run in fifty ended in another state."}, "notes": ["A learned potential took the relaxation's first steps, and DFT finished it. No distortion of lower symmetry was looked for, except any that an order of spins or orbitals brings, so the crystal may be unstable against one.", "The values with spin–orbit coupling rest on a further run, with no atom moved and the spins started along c. All the others leave it out. In our tests on four compounds of Pb, formation energies lay 0.12 eV per atom below measured enthalpies on average without the coupling, and 0.03 below with it.", "The hull is built from a list of measured and predicted phases of these elements, in the same method. Most of those were relaxed by a learned potential and then loosely by DFT, which in a few left the potential's cell as it was.", "In our tests the cohesive energies of 22 transition metals missed by 0.4 eV per atom on average, and a compound carries its elements' errors in proportion.", "Without spin–orbit coupling, which lowers free atoms of Tl, Pb, Bi and Po, the cohesive energy is too high.", "The states at the Fermi level are averaged over about 0.1 eV.", "A label such as Sc1 counts that element's sites, in the structure's order.", "Our list of phases has no other structure of this formula, so none was compared."], "caution": "Some of these results are doubtful; see the notes after them.", "structure": {"cell": {"a": 8.64, "c": 6.271}, "sites": [["Sc", "4d", "1/3", "2/3", 0], ["Sc", "6g", 0.2447, 0, 0.25], ["Bi", "6g", 0.6021, 0, 0.25], ["S", "2b", 0, 0, 0]], "relaxed_in": "r²SCAN", "before_relaxation": {"source": "a guess, made by putting other elements into another crystal's structure, and relaxing or resizing it with learned potentials", "space_group": "P6_3/mcm", "cell": {"a": 8.629, "c": 6.237}, "sites": [["Sc", "4d", "1/3", "2/3", 0], ["Sc", "6g", 0.2436, 0, 0.25], ["Bi", "6g", 0.6029, 0, 0.25], ["S", "2b", 0, 0, 0]]}}, "values": {"formation_energy_eV_per_atom": -1.053, "energy_above_hull_meV_per_atom": 18, "cohesive_energy_eV_per_atom": 4.38, "band_gap_eV": 0.0, "states_at_fermi_level_per_eV_per_atom": 0.67, "unenhanced_sommerfeld_coefficient_mJ_per_K2_per_mol_of_atoms": 1.58, "density_g_per_cm3": 7.24, "volume_Å3_per_atom": 22.52, "magnetic_order": "ferromagnetic", "kind_of_order_is_decided_in_this_method": false, "net_moment_μB_per_formula_unit": 1.21, "formation_energy_with_spin_orbit_eV_per_atom": -1.023, "band_gap_with_spin_orbit_eV": 0.0, "dimensions_of_bonding": 3, "is_polar": false, "nearest_neighbours_Å": {"Sc–S": 2.63, "Sc–Bi": 3.0}, "neighbours": {"Sc1": "6 Bi at 3.08 Å and 8 Sc (2 at 3.14 and 6 at 3.68 Å)", "Sc2": "2 S at 2.63 Å (73° apart), 5 Bi (2 at 3.00, 1 at 3.09 and 2 at 3.40 Å) and 10 Sc (2 at 3.66, 4 at 3.68 and 4 at 3.78 Å)", "Bi": "9 Sc at 3.00 to 3.40 Å and 2 Bi at 3.60 Å", "S": "6 Sc at 2.63 Å [SSc₆ octahedron]"}, "lowest_mixture_of_other_formulas": [{"formula": "Sc5Bi3", "space_group": "Pnma", "share_of_atoms": 0.444, "formation_energy_eV_per_atom": -0.711, "structure_is_from": "the Materials Project"}, {"formula": "ScBi", "space_group": "P6_3/mmc", "share_of_atoms": 0.333, "formation_energy_eV_per_atom": -0.85, "structure_is_from": "our own calculations"}, {"formula": "ScS", "space_group": "P6_3/mmc", "share_of_atoms": 0.222, "formation_energy_eV_per_atom": -2.123, "structure_is_by_analogy": true}], "energy_above_that_mixture_meV_per_atom": 18}, "notes_on_the_results": {"notes": ["The formation energy is relative to hcp Sc (ferromagnetic in r²SCAN, unlike the real metal; the moments lower it by about 40 meV per atom), rhombohedral Bi and orthorhombic S₈.", "The relaxed crystal is itself among the listed phases, one built by analogy with a form of Zr₅Sb₃S.", "The magnetic order is undecided, since the lowest states are too close to rank with confidence. DFT often gives a metal weak moments that the real one lacks, so this one's may not be real.", "Its states at the Fermi level have no value with spin–orbit coupling, since the ground state and the further runs with it and without it don't all have the same net moment, which may or may not be the coupling's doing."]}, "run_times": {"relaxation_and_ground_state": ["The learned potential PET-MAD, first guess at the structure, which DFT may not use (18 atoms): 12 s on 4 vCPUs (AMD EPYC).", "r²SCAN single point, 4 runs (18 atoms): from 19 s (96 k-points, light settings) to 47 s (96 k-points, spin-polarised, light settings) on 4 vCPUs (AMD EPYC), summing to 2.1 min.", "r²SCAN single point, 4 runs (spin-polarised): from 31 s to 55 s (both of those: 18 atoms, 288 k-points) on 16 vCPUs (AMD EPYC), summing to 3.0 min.", "r²SCAN relaxation (18 atoms, 150 k-points, spin-polarised, 5 steps): 37 s on 16 vCPUs (AMD EPYC).", "r²SCAN single point, 8 runs (spin-polarised, light settings): from 41 s (18 atoms, 96 k-points) to 2.8 min (36 atoms, 48 k-points) on 16 vCPUs (AMD EPYC), summing to 13 min.", "r²SCAN single point (18 atoms, 96 k-points, spin-polarised, light settings): 2.9 min on 4 vCPUs (AMD EPYC).", "r²SCAN single point with band energies (18 atoms, 288 k-points, bands at 78 k-points, spin-polarised): 49 s on 16 vCPUs (AMD EPYC).", "r²SCAN single point with density of states (18 atoms, 80 k-points, 640-point k-mesh for the density of states, spin-polarised): 25 s on 16 vCPUs (AMD EPYC).", "r²SCAN+SOC single point with density of states (18 atoms, 80 k-points, 640-point k-mesh for the density of states): 5.5 min on 16 vCPUs (AMD EPYC).", "Together these used 6.7 vCPU-hours."]}}